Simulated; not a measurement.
{"material": "amorphous Si₈₅Sr₁₅ oxide", "nominal_atomic_percent": {"O": 64.91, "Si": 29.82, "Sr": 5.26}, "how_its_cells_were_made": "The learned potential PET-MAD-S 1.6 cooled 6 melts of about 101 atoms (starting temperature 4200 to 4400 K) at 91 to 96 K/ps, with its pressure corrected to DFT's, to 45% of their starting temperature, and then to 300 K in a few ps. VASP, in r²SCAN+rVV10 without spin, then relaxed each glass's atoms and volume at 0 K. Springs kept the hot anions from pairing. So fast a quench leaves more disorder than a real glass has, and the composition may really crystallise or unmix.", "cell": "Number 3 of 6. One cell's values scatter about the glass's.", "atoms_in_the_cell": {"O": 66, "Si": 30, "Sr": 6}, "structure": {"method": "A learned potential's quench, last relaxed in r²SCAN+rVV10 by our DFT code.", "cubic_cell_side_angstrom": 11.423, "positions_angstrom": {"O": [[9.58, 1.41, 11.14], [0.8, 0.91, 7.31], [3.84, 9.95, 3.13], [1.24, 9.28, 2.68], [3.12, 5.71, 7.61], [10.41, 6.48, 9.56], [9.24, 8.58, 10.65], [8.73, 10.79, 0.95], [5.71, 7.16, 1.18], [8.38, 6.11, 11.14], [7.98, 8.5, 1.4], [4.53, 5.0, 2.31], [7.56, 0.07, 5.55], [4.22, 0.59, 0.59], [3.19, 0.99, 8.44], [0.88, 7.24, 1.07], [6.9, 1.02, 11.09], [4.26, 9.47, 5.37], [0.54, 8.65, 9.54], [8.25, 1.57, 1.93], [9.66, 10.15, 4.4], [3.64, 2.47, 2.36], [11.24, 7.02, 3.52], [4.81, 8.04, 7.45], [8.97, 3.79, 10.0], [8.0, 2.62, 5.94], [9.19, 6.06, 6.6], [3.76, 7.5, 2.97], [10.27, 8.74, 1.94], [7.37, 8.01, 6.31], [10.5, 3.52, 5.34], [3.36, 6.44, 0.52], [2.89, 1.8, 5.91], [1.91, 3.26, 7.9], [6.4, 6.02, 7.15], [3.08, 9.65, 0.69], [1.34, 5.3, 5.69], [5.22, 7.27, 4.89], [1.4, 4.68, 0.95], [2.93, 9.89, 7.74], [6.73, 1.3, 7.88], [2.12, 2.17, 0.28], [8.63, 3.61, 3.54], [0.72, 6.68, 7.75], [8.01, 4.02, 1.07], [9.61, 1.28, 4.37], [3.83, 4.19, 9.6], [1.53, 6.26, 10.17], [11.41, 3.23, 10.69], [2.45, 7.81, 6.2], [11.0, 10.15, 0.12], [4.42, 3.44, 7.17], [5.74, 9.73, 0.59], [6.18, 3.03, 2.74], [6.11, 8.85, 3.17], [2.12, 0.23, 2.12], [9.84, 0.16, 6.71], [10.72, 10.91, 9.02], [1.7, 10.88, 9.95], [0.12, 2.66, 1.96], [10.29, 2.07, 8.61], [7.99, 7.19, 8.8], [4.3, 10.49, 9.91], [4.24, 3.68, 4.53], [6.45, 4.47, 10.34], [5.55, 1.67, 5.52]], "Si": [[0.86, 3.15, 0.64], [3.58, 8.86, 6.68], [7.73, 3.05, 2.31], [2.18, 1.73, 7.37], [9.18, 2.8, 4.85], [5.84, 7.36, 6.35], [10.74, 0.64, 7.91], [4.31, 2.63, 5.76], [3.03, 1.38, 1.36], [6.41, 8.62, 1.58], [1.78, 6.14, 0.33], [9.0, 7.12, 10.06], [2.58, 10.05, 2.2], [9.38, 9.32, 0.68], [9.14, 11.37, 5.25], [6.95, 1.38, 6.34], [7.93, 6.72, 7.23], [4.35, 6.53, 1.83], [10.02, 2.58, 10.15], [4.68, 3.55, 2.98], [0.24, 10.14, 10.09], [0.46, 7.09, 9.28], [8.21, 0.83, 0.46], [1.93, 6.36, 6.68], [4.39, 10.46, 0.11], [7.88, 4.57, 10.98], [3.01, 10.88, 9.01], [3.29, 4.17, 8.13], [4.61, 8.64, 3.93], [0.24, 8.02, 2.36]], "Sr": [[0.37, 4.64, 3.65], [8.88, 7.99, 4.06], [5.07, 6.24, 9.68], [10.82, 4.5, 7.39], [5.53, 2.22, 9.62], [10.81, 0.29, 2.39]]}}, "density": {"method": "The volume that VASP's r²SCAN+rVV10 gave after the learned potential's quench.", "known_error": "It was 4% from the measured density (root mean square) in 45 oxide glasses and dense films.", "g_per_cm3": 2.7}, "thermal_conductivity": {"method": "Calculated by the harmonic theory of Allen and Feldman, in r²SCAN+rVV10 without spin, by our plane-wave PAW DFT code. That relaxed the cell's atoms again at its volume, to 0.003 eV/Å, and found its force constants by perturbation theory, at 500 eV and Γ. They were interpolated to 4×4×4 wavevectors, with the long-ranged forces of the Born charges. A mode's diffusivity sums its couplings to the others by the heat flux, and we gave that sum's delta function a Gaussian's standard deviation of 1.4 meV, which is four spacings of the lower half of the modes. The modes have Bose–Einstein statistics, and the structure is frozen at every temperature. Anharmonicity, the long free paths of sound waves, any electrons' heat and a film's interfaces are left out.", "known_error": "It usually reads low, and it failed its check on films. For about 55 bulk oxide glasses at room temperature, it gave a median 0.8 of the measured value, and 0.65 to 1.1 for eight in ten. About a quarter of those were measured as diffusivities, which we multiplied by our own heat capacities. For 19 oxide and nitride films the median was 0.8 too, but that range was 0.5 to 1.6, and it predicted the changes between one laboratory's films no better than assuming none. In–Zn and In–Ga–Zn oxides read 0.45 to 0.75, and no oxide of Hf or Zr could be checked. Other temperatures are nearly unchecked, and the cold values can be much lower still, as Si₃N₄'s was at 100 K.", "at_300_k_w_per_m_k": 0.807, "along_x_y_and_z_at_300_k_w_per_m_k": [0.852, 0.815, 0.754], "by_temperature_w_per_m_k": {"100 K": 0.418, "150 K": 0.567, "200 K": 0.672, "250 K": 0.749, "300 K": 0.807, "400 K": 0.887, "500 K": 0.938, "600 K": 0.972}}, "dielectric_response": {"method": "Perturbation theory in r²SCAN+rVV10 by our DFT code, on a shifted 2×2×2 mesh, with the ions' part from the harmonic modes at Γ. One soft mode can dominate that part in a cell.", "known_error": "These weren't themselves checked against measurements. In 356 oxide cells both constants were a median 2% above those of a method in VASP, whose static constant erred by about 25% against measured oxides. That one was 1.6 to 1.8 times too high for five of nine films with much La or Zr, and only 0.4 to 0.6 of the four highest measured constants, those of Nb₂O₅, SrTa₂O₆, LaLuO₃ and a bismuth borate.", "electronic_dielectric_constant": 2.33, "static_dielectric_constant": 5.96, "mean_born_charges_e": {"O": -1.66, "Si": 3.18, "Sr": 2.42}}, "run_times": ["r²SCAN+rVV10 relaxation, perturbation theory with a field and Allen–Feldman sums in our DFT code (102 atoms): 468 s on 16 vCPUs (AMD EPYC)."]}